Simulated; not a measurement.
{"formula": "Mg2NbNi3Sb3", "space_group": "Cc", "property": "orbital make-up of the electronic states", "method": {"name": "r²SCAN, with Löwdin's projections of the states", "program": "our DFT code", "known_error": "In our tests on 61 crystals, our DFT code and VASP agreed within 0.05 eV on a centre and 1 point on a share nine times in ten, but another choice of orbitals often changes a share by 10 to 60% of itself, and typically moves a centre by 0.1 eV, or by 0.3 for an early metal's d and 0.7 for a metal's p."}, "notes": ["Our DFT code projects the states on free atoms' orbitals, made orthogonal by Löwdin's method, and our own script averages over energy, so counts and shares are approximate.", "A shell's centre is the mean energy of the middle 80% of its filled states, over all its element's atoms, and its marks are the means around their 10% and 90% points. Its count includes its share of the bonds, so a formally empty shell has one too.", "Energies are from the valence-band top, and states are counted down to −12 eV, or −17 for Nb 4d, Sb 5s and Sb 5p. A shell may have gaps between its marks, so its centre is a mean and needn't be a level. Weight in a distant band can pull a mark far out, and the centre too.", "The shares of the highest filled and the lowest empty state are means over any states that are degenerate with them. Those within 0.3 eV can differ, since a flatter band nearby can outweigh that state.", "The rest of the states lies in shells that aren't named, such as most elements' outer s, or in no orbital, as between the atoms. Most metals' empty p shells aren't projected on, so their neighbours' counts and shares take in part of that weight.", "These states are calculated without spin–orbit coupling, which would split Sb 5p."], "caution": "The crystal's structure or ground state is in some doubt; see the notes after the results.", "structure": {"cell": {"a": 7.361, "b": 12.738, "c": 7.344, "beta": 109.42}, "sites": [["Mg", "4a", 0, 0.0835, 0], ["Mg", "4a", 0.0048, 0.2507, 0.5004], ["Nb", "4a", 0.0059, 0.4169, 0.004], ["Ni", "4a", 0.3628, 0.4162, 0.1212], ["Ni", "4a", 0.3844, 0.2416, 0.6216], ["Ni", "4a", 0.3881, 0.0762, 0.1369], ["Sb", "4a", 0.2465, 0.0839, 0.7541], ["Sb", "4a", 0.2548, 0.2477, 0.2506], ["Sb", "4a", 0.258, 0.4131, 0.7489]], "relaxed_in": "r²SCAN", "starting_structure": "a calculated one from the Open Quantum Materials Database"}, "values": {"filled_shells": {"Nb 4d": {"electrons_per_atom": 4.4, "centre_eV": -2.73, "lower_mark_eV": -6.1, "upper_mark_eV": -0.6}, "Ni 3d": {"electrons_per_atom": 9.0, "centre_eV": -2.36, "lower_mark_eV": -3.7, "upper_mark_eV": -1.3}, "Sb 5s": {"electrons_per_atom": 1.6, "centre_eV": -10.25, "lower_mark_eV": -11.2, "upper_mark_eV": -6.5}, "Sb 5p": {"electrons_per_atom": 4.1, "centre_eV": -3.74, "lower_mark_eV": -5.9, "upper_mark_eV": -1.1}}, "shares_within_0.3_eV_of_the_valence_band_top_percent": {"Nb 4d": 36, "Ni 3d": 29, "Sb 5p": 23, "Sb 5s": 1, "the rest": 11}, "shares_within_0.3_eV_of_the_conduction_band_bottom_percent": {"Nb 4d": 38, "Ni 3d": 35, "Sb 5p": 16, "Sb 5s": 3, "the rest": 8}, "shares_of_the_highest_filled_state_percent": {"Sb 5p": 36, "Ni 3d": 27, "Nb 4d": 24, "the rest": 12}, "shares_of_the_lowest_empty_state_percent": {"Ni 3d": 39, "Nb 4d": 37, "Sb 5p": 14, "Sb 5s": 2, "the rest": 7}}, "ground_state": {"method": "r²SCAN", "program": "our DFT code", "energy_above_hull_meV_per_atom": 0, "magnetic_order": "none"}, "notes_on_the_results": {"notes": ["The remaining notes are on the crystal's structure and ground state.", "Without spin–orbit coupling, a narrow gap in r²SCAN of a compound of Sb, Te, Hg or Tl can be too wide as well as too narrow."]}, "run_times": {"this_property": ["Our DFT code, r²SCAN single point with density of states (18 atoms, 5×5×5 k-mesh, 648-point k-mesh for the density of states): 2.0 min on 16 vCPUs (AMD EPYC)."]}}